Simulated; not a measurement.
{"formula": "K2SeI6", "space_group": "I4/m", "property": "Bader charges", "method": {"name": "r²SCAN+rVV10, with Bader's analysis of the density", "program": "our DFT code", "known_error": "In our tests on over 100 crystals, our DFT code's and VASP's mean charges of an element differed by 0.01 e in the median, and by about 0.3 e at most, in perchlorates, where our DFT code's match a calculation with all the electrons."}, "notes": ["A Bader charge is not an oxidation state: in a salt it's usually smaller, and in an alloy it also counts how the atoms share the space.", "Our own script averages the atoms' charges, and gives any maximum of the density on a bond between two like atoms of a non-metal or metalloid to those atoms.", "The values leave out spin–orbit coupling.", "The remaining notes are on the crystal's structure and ground state.", "The gap of a halide in r²SCAN+rVV10 is typically 25 to 35% too narrow, by our tests.", "With spin–orbit coupling a gap in r²SCAN+rVV10 is usually too narrow, so it needn't be nearer the real one than the gap without."], "structure": {"cell": {"a": 7.635, "c": 11.921}, "sites": [["K", "4d", 0, 0.5, 0.25], ["Se", "2a", 0, 0, 0], ["I", "4e", 0, 0, 0.2366], ["I", "8h", 0.1993, 0.3117, 0]], "relaxed_in": "r²SCAN+rVV10", "starting_structure": "a calculated one, made by putting other elements into a structure from the Materials Project or the Crystallography Open Database and relaxing it with the learned potential PET-OMat"}, "values": {"mean_charges_e": {"K": 0.86, "Se": 0.36, "I": -0.35}, "mean_basin_volumes_Å3": {"K": 23.9, "Se": 18.9, "I": 46.8}}, "ground_state": {"method": "r²SCAN+rVV10", "program": "our DFT code", "energy_above_hull_meV_per_atom": 25, "magnetic_order": "none"}, "run_times": {"this_property": ["Our DFT code, r²SCAN+rVV10 single point with Bader charges (9 atoms, 5×5×5 k-mesh): 32 s on 4 vCPUs (Intel Xeon)."]}}